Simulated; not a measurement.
{"series": "XPS lines: the dangling bond left at site 106 in a stack of SiO₂ on Si(001) (model 3), and in stacks of the same bonding, by the channel's share of Ge", "what_changes": "the channel's share of Ge. The atom with the hole differs too, as each member says", "about": "These values are gathered from the members' own records, and the series may have further members that aren't given here. A pair of members is compared in the methods that have both. The methods disagree on it if two put it in opposite orders, each by more than any stated margin, and it's otherwise too close to tell if one is within that margin. Signs are counted likewise. A percentage is null where the mean size is within the margin. Agreement between methods doesn't show that they're right.", "quantities": [{"quantity": "the change that the defect makes in an atom's O 1s binding energy, in eV, with the defect in charge −1", "methods_and_checks": [{"for": ["0%: a dangling bond on Si, backed by three Si (a centre of the Pb family) (built at H106), 0.7 Å into the Si from interface 1: O174, 3.1 Å from the defect's centre, with bonds to two Si"], "about": "XPS binding energies by ΔSCF in VASP 6.6.1, with plane waves to 420 eV and PAW potentials, in the screened hybrid HSE06, the meta-GGA r²SCAN and the GGA PBEsol, each self-consistent. A binding energy is the total energy with one core electron taken from one atom, less the ground state's, with the atoms held. The valence electrons relax about the hole. The hole is spherical and has no spin, and the other core electrons are frozen, so there are no multiplets, spin–orbit splittings, satellites or widths. The structures were relaxed beforehand in our DFT code's HSE06. The runs have the one k-point (¼, ¼, ¼). The electron leaves the cell, and the hole's periodic images are removed by this study's own solution of Komsa and Pasquarello's model, with the layers' calculated optical permittivities. That leaves a lone hole at its nearest interface, with the thick layer on each side going on for ever, and with any layer of under 8.5 Å between them as it is. No layer has free carriers. The defect has the lowest form that a search found near its site, from starts that were built by rule or proposed by learned potentials. It's named as it was built, and its bonds show what it became. Only a few of the added and near atoms have a hole. Most near ones were picked for a bond to an added atom or for the largest change of their potential in our DFT code, so they aren't typical. Each charge has the spin that a search for lower electronic states found in our DFT code, and keeps it with the hole. Of the charges that stayed at the defect, those given are up to three that HSE06 has lowest as the Fermi level crosses the gap of Si, with the one at its top, and the neutral one of a bare O vacancy. None under −4 was tried, and those over +4 only for some impurities and added protons. The defect's own images are removed by that model too, with static permittivities, and its cell is lined up with the clean stack at the far atoms. Each binding energy is calculated as a difference from the same line in a gas, and put on an absolute scale by the measured O 1s at 539.9 eV in H₂O (as given in Huang, J. Chem. Theory Comput., 20, 7990, 2024). A shift uses no measured value. The valence edge of Si is its bulk's, at the layer's middle in the clean stack, in each functional's own bands, and a crystal's includes spin–orbit coupling. Its distance from this cell's last filled level is our DFT code's, with r²SCAN's for PBEsol. A measurement from the Fermi level is higher by that level's height over the edge. Against measurements, this study's HSE06 values (r²SCAN's at metals) were off on average by 0.32 eV (28.4%) in 55 shifts of atoms at interfaces or defects (with the right sign in 50 of the 51 of 0.3 eV or more), 0.33 eV (12.1%) in 16 shifts between layers (with the right sign in 16 of the 16 of 0.3 eV or more) and 0.42 eV (42% of a typical shift of 1 eV) in 38 lines counted from another element's or from a metal's Fermi level. Our marks are 25% with nine right signs in ten for each of the first two groups, and 0.5 eV for the third. By those, the first misses. Without GeO₂'s values, whose miss led us to change Ge's PAW file, the first group was 0.29 eV (26.6%) off, and the first misses. 49 more measured values have no calculated one. A measured peak's assignment to a bonding is itself often inferred, and some were measured on another shell, as Ga's and Ge's 3d. Of the shifts in the first two groups, O's 12 were 0.50 eV (32.1%) off. As a test of the frozen core, HSE06's shifts between gas molecules were set against all-electron ΔSCF in PySCF: O 1s was, on average over 15 shifts, 0.02 eV (1%) off. Each value is one atom's, in one small model, and atoms of one bonding differ by a few tenths of an eV in a glass. The core is frozen but for the hole."}, {"for": ["25%: a dangling bond on Si, backed by two Si and one Ge (a centre of the Pb family) (built at H106), 0.7 Å into the Si₀.₇₅Ge₀.₂₅ from interface 1: O174, 3.1 Å from the defect's centre, with bonds to two Si"], "about": "XPS binding energies by ΔSCF in VASP 6.6.1, with plane waves to 420 eV and PAW potentials, in the screened hybrid HSE06, the meta-GGA r²SCAN and the GGA PBEsol, each self-consistent. A binding energy is the total energy with one core electron taken from one atom, less the ground state's, with the atoms held. The valence electrons relax about the hole. The hole is spherical and has no spin, and the other core electrons are frozen, so there are no multiplets, spin–orbit splittings, satellites or widths. The structures were relaxed beforehand in our DFT code's HSE06. The runs have the one k-point (¼, ¼, ¼). The electron leaves the cell, and the hole's periodic images are removed by this study's own solution of Komsa and Pasquarello's model, with the layers' calculated optical permittivities. That leaves a lone hole at its nearest interface, with the thick layer on each side going on for ever, and with any layer of under 8.5 Å between them as it is. No layer has free carriers. The defect has the lowest form that a search found near its site, from starts that were built by rule or proposed by learned potentials. It's named as it was built, and its bonds show what it became. Only a few of the added and near atoms have a hole. Most near ones were picked for a bond to an added atom or for the largest change of their potential in our DFT code, so they aren't typical. Each charge has the spin that a search for lower electronic states found in our DFT code, and keeps it with the hole. Of the charges that stayed at the defect, those given are up to three that HSE06 has lowest as the Fermi level crosses the gap of Si₀.₇₅Ge₀.₂₅, with the one at its top, and the neutral one of a bare O vacancy. None under −4 was tried, and those over +4 only for some impurities and added protons. The defect's own images are removed by that model too, with static permittivities, and its cell is lined up with the clean stack at the far atoms. Each binding energy is calculated as a difference from the same line in a gas, and put on an absolute scale by the measured O 1s at 539.9 eV in H₂O (as given in Huang, J. Chem. Theory Comput., 20, 7990, 2024). A shift uses no measured value. The valence edge of Si₀.₇₅Ge₀.₂₅ is its bulk's, at the layer's middle in the clean stack, in each functional's own bands, and a crystal's includes spin–orbit coupling. Its distance from this cell's last filled level is our DFT code's, with r²SCAN's for PBEsol. A measurement from the Fermi level is higher by that level's height over the edge. Against measurements, this study's HSE06 values (r²SCAN's at metals) were off on average by 0.32 eV (28.4%) in 55 shifts of atoms at interfaces or defects (with the right sign in 50 of the 51 of 0.3 eV or more), 0.33 eV (12.1%) in 16 shifts between layers (with the right sign in 16 of the 16 of 0.3 eV or more) and 0.42 eV (42% of a typical shift of 1 eV) in 38 lines counted from another element's or from a metal's Fermi level. Our marks are 25% with nine right signs in ten for each of the first two groups, and 0.5 eV for the third. By those, the first misses. Without GeO₂'s values, whose miss led us to change Ge's PAW file, the first group was 0.29 eV (26.6%) off, and the first misses. 49 more measured values have no calculated one. A measured peak's assignment to a bonding is itself often inferred, and some were measured on another shell, as Ga's and Ge's 3d. Of the shifts in the first two groups, O's 12 were 0.50 eV (32.1%) off. As a test of the frozen core, HSE06's shifts between gas molecules were set against all-electron ΔSCF in PySCF: O 1s was, on average over 15 shifts, 0.02 eV (1%) off. Each value is one atom's, in one small model, and atoms of one bonding differ by a few tenths of an eV in a glass. The core is frozen but for the hole."}, {"for": ["50%: a dangling bond on Si, backed by two Si and one Ge (a centre of the Pb family) (built at H106), 0.7 Å into the Si₀.₅Ge₀.₅ from interface 1: O174, 3.1 Å from the defect's centre, with bonds to two Si"], "about": "XPS binding energies by ΔSCF in VASP 6.6.1, with plane waves to 420 eV and PAW potentials, in the screened hybrid HSE06, the meta-GGA r²SCAN and the GGA PBEsol, each self-consistent. A binding energy is the total energy with one core electron taken from one atom, less the ground state's, with the atoms held. The valence electrons relax about the hole. The hole is spherical and has no spin, and the other core electrons are frozen, so there are no multiplets, spin–orbit splittings, satellites or widths. The structures were relaxed beforehand in our DFT code's HSE06. The runs have the one k-point (¼, ¼, ¼). The electron leaves the cell, and the hole's periodic images are removed by this study's own solution of Komsa and Pasquarello's model, with the layers' calculated optical permittivities. That leaves a lone hole at its nearest interface, with the thick layer on each side going on for ever, and with any layer of under 8.5 Å between them as it is. No layer has free carriers. The defect has the lowest form that a search found near its site, from starts that were built by rule or proposed by learned potentials. It's named as it was built, and its bonds show what it became. Only a few of the added and near atoms have a hole. Most near ones were picked for a bond to an added atom or for the largest change of their potential in our DFT code, so they aren't typical. Each charge has the spin that a search for lower electronic states found in our DFT code, and keeps it with the hole. Of the charges that stayed at the defect, those given are up to three that HSE06 has lowest as the Fermi level crosses the gap of Si₀.₅Ge₀.₅, with the one at its top, and the neutral one of a bare O vacancy. None under −4 was tried, and those over +4 only for some impurities and added protons. The defect's own images are removed by that model too, with static permittivities, and its cell is lined up with the clean stack at the far atoms. Each binding energy is calculated as a difference from the same line in a gas, and put on an absolute scale by the measured O 1s at 539.9 eV in H₂O (as given in Huang, J. Chem. Theory Comput., 20, 7990, 2024). A shift uses no measured value. The valence edge of Si₀.₅Ge₀.₅ is its bulk's, at the layer's middle in the clean stack, in each functional's own bands, and a crystal's includes spin–orbit coupling. Its distance from this cell's last filled level is our DFT code's, with r²SCAN's for PBEsol. A measurement from the Fermi level is higher by that level's height over the edge. Against measurements, this study's HSE06 values (r²SCAN's at metals) were off on average by 0.32 eV (28.4%) in 55 shifts of atoms at interfaces or defects (with the right sign in 50 of the 51 of 0.3 eV or more), 0.33 eV (12.1%) in 16 shifts between layers (with the right sign in 16 of the 16 of 0.3 eV or more) and 0.42 eV (42% of a typical shift of 1 eV) in 38 lines counted from another element's or from a metal's Fermi level. Our marks are 25% with nine right signs in ten for each of the first two groups, and 0.5 eV for the third. By those, the first misses. Without GeO₂'s values, whose miss led us to change Ge's PAW file, the first group was 0.29 eV (26.6%) off, and the first misses. 49 more measured values have no calculated one. A measured peak's assignment to a bonding is itself often inferred, and some were measured on another shell, as Ga's and Ge's 3d. Of the shifts in the first two groups, O's 12 were 0.50 eV (32.1%) off. As a test of the frozen core, HSE06's shifts between gas molecules were set against all-electron ΔSCF in PySCF: O 1s was, on average over 15 shifts, 0.02 eV (1%) off. Each value is one atom's, in one small model, and atoms of one bonding differ by a few tenths of an eV in a glass. The core is frozen but for the hole."}], "members": [{"member": "0%: a dangling bond on Si, backed by three Si (a centre of the Pb family) (built at H106), 0.7 Å into the Si from interface 1: O174, 3.1 Å from the defect's centre, with bonds to two Si", "HSE06": -0.71, "r²SCAN": -0.69, "PBEsol": -0.61}, {"member": "25%: a dangling bond on Si, backed by two Si and one Ge (a centre of the Pb family) (built at H106), 0.7 Å into the Si₀.₇₅Ge₀.₂₅ from interface 1: O174, 3.1 Å from the defect's centre, with bonds to two Si", "HSE06": -0.69, "r²SCAN": -0.67, "PBEsol": -0.58}, {"member": "50%: a dangling bond on Si, backed by two Si and one Ge (a centre of the Pb family) (built at H106), 0.7 Å into the Si₀.₅Ge₀.₅ from interface 1: O174, 3.1 Å from the defect's centre, with bonds to two Si", "HSE06": -0.67, "r²SCAN": -0.65, "PBEsol": -0.56}], "agreement": {"margin": 0.1, "all methods": {"on_each_member's_sign": {"agree": 3, "disagree": 0}, "on_each_pair's_order": {"agree": 0, "disagree": 0, "too_close_to_tell": 3}}, "r²SCAN against HSE06": {"on_each_member's_sign": {"agree": 3, "disagree": 0}, "on_each_pair's_order": {"agree": 0, "disagree": 0, "too_close_to_tell": 3}, "mean_difference": 0.02, "mean_absolute_difference_as_percent_of_the_mean_size": 2.9, "mean_absolute_difference_in_changes_between_members_as_percent_of_their_mean_size": null}, "PBEsol against HSE06": {"on_each_member's_sign": {"agree": 3, "disagree": 0}, "on_each_pair's_order": {"agree": 0, "disagree": 0, "too_close_to_tell": 3}, "mean_difference": 0.107, "mean_absolute_difference_as_percent_of_the_mean_size": 15.5, "mean_absolute_difference_in_changes_between_members_as_percent_of_their_mean_size": null}}}, {"quantity": "the change that the defect makes in an atom's Si 2p binding energy, in eV, with the defect in charge −1", "methods_and_checks": [{"for": ["0%: a dangling bond on Si, backed by three Si (a centre of the Pb family) (built at H106), 0.7 Å into the Si from interface 1: Si100, 0.0 Å from the defect's centre, with bonds to three Si"], "about": "XPS binding energies by ΔSCF in VASP 6.6.1, with plane waves to 420 eV and PAW potentials, in the screened hybrid HSE06, the meta-GGA r²SCAN and the GGA PBEsol, each self-consistent. A binding energy is the total energy with one core electron taken from one atom, less the ground state's, with the atoms held. The valence electrons relax about the hole. The hole is spherical and has no spin, and the other core electrons are frozen, so there are no multiplets, spin–orbit splittings, satellites or widths. The structures were relaxed beforehand in our DFT code's HSE06. The runs have the one k-point (¼, ¼, ¼). The electron leaves the cell, and the hole's periodic images are removed by this study's own solution of Komsa and Pasquarello's model, with the layers' calculated optical permittivities. That leaves a lone hole at its nearest interface, with the thick layer on each side going on for ever, and with any layer of under 8.5 Å between them as it is. No layer has free carriers. The defect has the lowest form that a search found near its site, from starts that were built by rule or proposed by learned potentials. It's named as it was built, and its bonds show what it became. Only a few of the added and near atoms have a hole. Most near ones were picked for a bond to an added atom or for the largest change of their potential in our DFT code, so they aren't typical. Each charge has the spin that a search for lower electronic states found in our DFT code, and keeps it with the hole. Of the charges that stayed at the defect, those given are up to three that HSE06 has lowest as the Fermi level crosses the gap of Si, with the one at its top, and the neutral one of a bare O vacancy. None under −4 was tried, and those over +4 only for some impurities and added protons. The defect's own images are removed by that model too, with static permittivities, and its cell is lined up with the clean stack at the far atoms. Each binding energy is calculated as a difference from the same line in a gas, and put on an absolute scale by the measured Si 2p at 107.3 eV in SiH₄ (as given in Ozaki, arXiv:1607.05544, 2016). A shift uses no measured value. The valence edge of Si is its bulk's, at the layer's middle in the clean stack, in each functional's own bands, and a crystal's includes spin–orbit coupling. Its distance from this cell's last filled level is our DFT code's, with r²SCAN's for PBEsol. A measurement from the Fermi level is higher by that level's height over the edge. Against measurements, this study's HSE06 values (r²SCAN's at metals) were off on average by 0.32 eV (28.4%) in 55 shifts of atoms at interfaces or defects (with the right sign in 50 of the 51 of 0.3 eV or more), 0.33 eV (12.1%) in 16 shifts between layers (with the right sign in 16 of the 16 of 0.3 eV or more) and 0.42 eV (42% of a typical shift of 1 eV) in 38 lines counted from another element's or from a metal's Fermi level. Our marks are 25% with nine right signs in ten for each of the first two groups, and 0.5 eV for the third. By those, the first misses. Without GeO₂'s values, whose miss led us to change Ge's PAW file, the first group was 0.29 eV (26.6%) off, and the first misses. 49 more measured values have no calculated one. A measured peak's assignment to a bonding is itself often inferred, and some were measured on another shell, as Ga's and Ge's 3d. Of the shifts in the first two groups, Si's 36 were 0.20 eV (10.8%) off. As a test of the frozen core, HSE06's shifts between gas molecules were set against all-electron ΔSCF in PySCF: Si 2p was, on average over 5 shifts, 0.26 eV (12%) too large. Each value is one atom's, in one small model, and atoms of one bonding differ by a few tenths of an eV in a glass. The core is frozen but for the hole."}, {"for": ["25%: a dangling bond on Si, backed by two Si and one Ge (a centre of the Pb family) (built at H106), 0.7 Å into the Si₀.₇₅Ge₀.₂₅ from interface 1: Si100, 0.0 Å from the defect's centre, with bonds to two Si and one Ge"], "about": "XPS binding energies by ΔSCF in VASP 6.6.1, with plane waves to 420 eV and PAW potentials, in the screened hybrid HSE06, the meta-GGA r²SCAN and the GGA PBEsol, each self-consistent. A binding energy is the total energy with one core electron taken from one atom, less the ground state's, with the atoms held. The valence electrons relax about the hole. The hole is spherical and has no spin, and the other core electrons are frozen, so there are no multiplets, spin–orbit splittings, satellites or widths. The structures were relaxed beforehand in our DFT code's HSE06. The runs have the one k-point (¼, ¼, ¼). The electron leaves the cell, and the hole's periodic images are removed by this study's own solution of Komsa and Pasquarello's model, with the layers' calculated optical permittivities. That leaves a lone hole at its nearest interface, with the thick layer on each side going on for ever, and with any layer of under 8.5 Å between them as it is. No layer has free carriers. The defect has the lowest form that a search found near its site, from starts that were built by rule or proposed by learned potentials. It's named as it was built, and its bonds show what it became. Only a few of the added and near atoms have a hole. Most near ones were picked for a bond to an added atom or for the largest change of their potential in our DFT code, so they aren't typical. Each charge has the spin that a search for lower electronic states found in our DFT code, and keeps it with the hole. Of the charges that stayed at the defect, those given are up to three that HSE06 has lowest as the Fermi level crosses the gap of Si₀.₇₅Ge₀.₂₅, with the one at its top, and the neutral one of a bare O vacancy. None under −4 was tried, and those over +4 only for some impurities and added protons. The defect's own images are removed by that model too, with static permittivities, and its cell is lined up with the clean stack at the far atoms. Each binding energy is calculated as a difference from the same line in a gas, and put on an absolute scale by the measured Si 2p at 107.3 eV in SiH₄ (as given in Ozaki, arXiv:1607.05544, 2016). A shift uses no measured value. The valence edge of Si₀.₇₅Ge₀.₂₅ is its bulk's, at the layer's middle in the clean stack, in each functional's own bands, and a crystal's includes spin–orbit coupling. Its distance from this cell's last filled level is our DFT code's, with r²SCAN's for PBEsol. A measurement from the Fermi level is higher by that level's height over the edge. Against measurements, this study's HSE06 values (r²SCAN's at metals) were off on average by 0.32 eV (28.4%) in 55 shifts of atoms at interfaces or defects (with the right sign in 50 of the 51 of 0.3 eV or more), 0.33 eV (12.1%) in 16 shifts between layers (with the right sign in 16 of the 16 of 0.3 eV or more) and 0.42 eV (42% of a typical shift of 1 eV) in 38 lines counted from another element's or from a metal's Fermi level. Our marks are 25% with nine right signs in ten for each of the first two groups, and 0.5 eV for the third. By those, the first misses. Without GeO₂'s values, whose miss led us to change Ge's PAW file, the first group was 0.29 eV (26.6%) off, and the first misses. 49 more measured values have no calculated one. A measured peak's assignment to a bonding is itself often inferred, and some were measured on another shell, as Ga's and Ge's 3d. Of the shifts in the first two groups, Si's 36 were 0.20 eV (10.8%) off. As a test of the frozen core, HSE06's shifts between gas molecules were set against all-electron ΔSCF in PySCF: Si 2p was, on average over 5 shifts, 0.26 eV (12%) too large. Each value is one atom's, in one small model, and atoms of one bonding differ by a few tenths of an eV in a glass. The core is frozen but for the hole."}, {"for": ["50%: a dangling bond on Si, backed by two Si and one Ge (a centre of the Pb family) (built at H106), 0.7 Å into the Si₀.₅Ge₀.₅ from interface 1: Si100, 0.0 Å from the defect's centre, with bonds to two Si and one Ge"], "about": "XPS binding energies by ΔSCF in VASP 6.6.1, with plane waves to 420 eV and PAW potentials, in the screened hybrid HSE06, the meta-GGA r²SCAN and the GGA PBEsol, each self-consistent. A binding energy is the total energy with one core electron taken from one atom, less the ground state's, with the atoms held. The valence electrons relax about the hole. The hole is spherical and has no spin, and the other core electrons are frozen, so there are no multiplets, spin–orbit splittings, satellites or widths. The structures were relaxed beforehand in our DFT code's HSE06. The runs have the one k-point (¼, ¼, ¼). The electron leaves the cell, and the hole's periodic images are removed by this study's own solution of Komsa and Pasquarello's model, with the layers' calculated optical permittivities. That leaves a lone hole at its nearest interface, with the thick layer on each side going on for ever, and with any layer of under 8.5 Å between them as it is. No layer has free carriers. The defect has the lowest form that a search found near its site, from starts that were built by rule or proposed by learned potentials. It's named as it was built, and its bonds show what it became. Only a few of the added and near atoms have a hole. Most near ones were picked for a bond to an added atom or for the largest change of their potential in our DFT code, so they aren't typical. Each charge has the spin that a search for lower electronic states found in our DFT code, and keeps it with the hole. Of the charges that stayed at the defect, those given are up to three that HSE06 has lowest as the Fermi level crosses the gap of Si₀.₅Ge₀.₅, with the one at its top, and the neutral one of a bare O vacancy. None under −4 was tried, and those over +4 only for some impurities and added protons. The defect's own images are removed by that model too, with static permittivities, and its cell is lined up with the clean stack at the far atoms. Each binding energy is calculated as a difference from the same line in a gas, and put on an absolute scale by the measured Si 2p at 107.3 eV in SiH₄ (as given in Ozaki, arXiv:1607.05544, 2016). A shift uses no measured value. The valence edge of Si₀.₅Ge₀.₅ is its bulk's, at the layer's middle in the clean stack, in each functional's own bands, and a crystal's includes spin–orbit coupling. Its distance from this cell's last filled level is our DFT code's, with r²SCAN's for PBEsol. A measurement from the Fermi level is higher by that level's height over the edge. Against measurements, this study's HSE06 values (r²SCAN's at metals) were off on average by 0.32 eV (28.4%) in 55 shifts of atoms at interfaces or defects (with the right sign in 50 of the 51 of 0.3 eV or more), 0.33 eV (12.1%) in 16 shifts between layers (with the right sign in 16 of the 16 of 0.3 eV or more) and 0.42 eV (42% of a typical shift of 1 eV) in 38 lines counted from another element's or from a metal's Fermi level. Our marks are 25% with nine right signs in ten for each of the first two groups, and 0.5 eV for the third. By those, the first misses. Without GeO₂'s values, whose miss led us to change Ge's PAW file, the first group was 0.29 eV (26.6%) off, and the first misses. 49 more measured values have no calculated one. A measured peak's assignment to a bonding is itself often inferred, and some were measured on another shell, as Ga's and Ge's 3d. Of the shifts in the first two groups, Si's 36 were 0.20 eV (10.8%) off. As a test of the frozen core, HSE06's shifts between gas molecules were set against all-electron ΔSCF in PySCF: Si 2p was, on average over 5 shifts, 0.26 eV (12%) too large. Each value is one atom's, in one small model, and atoms of one bonding differ by a few tenths of an eV in a glass. The core is frozen but for the hole."}], "members": [{"member": "0%: a dangling bond on Si, backed by three Si (a centre of the Pb family) (built at H106), 0.7 Å into the Si from interface 1: Si100, 0.0 Å from the defect's centre, with bonds to three Si", "HSE06": -1.55, "r²SCAN": -1.53, "PBEsol": -1.31}, {"member": "25%: a dangling bond on Si, backed by two Si and one Ge (a centre of the Pb family) (built at H106), 0.7 Å into the Si₀.₇₅Ge₀.₂₅ from interface 1: Si100, 0.0 Å from the defect's centre, with bonds to two Si and one Ge", "HSE06": -1.48, "r²SCAN": -1.46, "PBEsol": -1.24}, {"member": "50%: a dangling bond on Si, backed by two Si and one Ge (a centre of the Pb family) (built at H106), 0.7 Å into the Si₀.₅Ge₀.₅ from interface 1: Si100, 0.0 Å from the defect's centre, with bonds to two Si and one Ge", "HSE06": -1.44, "r²SCAN": -1.42, "PBEsol": -1.2}], "agreement": {"margin": 0.1, "all methods": {"on_each_member's_sign": {"agree": 3, "disagree": 0}, "on_each_pair's_order": {"agree": 1, "disagree": 0, "too_close_to_tell": 2}}, "r²SCAN against HSE06": {"on_each_member's_sign": {"agree": 3, "disagree": 0}, "on_each_pair's_order": {"agree": 1, "disagree": 0, "too_close_to_tell": 2}, "mean_difference": 0.02, "mean_absolute_difference_as_percent_of_the_mean_size": 1.3, "mean_absolute_difference_in_changes_between_members_as_percent_of_their_mean_size": null}, "PBEsol against HSE06": {"on_each_member's_sign": {"agree": 3, "disagree": 0}, "on_each_pair's_order": {"agree": 1, "disagree": 0, "too_close_to_tell": 2}, "mean_difference": 0.24, "mean_absolute_difference_as_percent_of_the_mean_size": 16.1, "mean_absolute_difference_in_changes_between_members_as_percent_of_their_mean_size": null}}}, {"quantity": "the change that the defect makes in an atom's O 1s binding energy, in eV, with the defect in charge 0", "methods_and_checks": [{"for": ["0%: a dangling bond on Si, backed by three Si (a centre of the Pb family) (built at H106), 0.9 Å into the Si from interface 1: O174, 3.1 Å from the defect's centre, with bonds to two Si"], "about": "XPS binding energies by ΔSCF in VASP 6.6.1, with plane waves to 420 eV and PAW potentials, in the screened hybrid HSE06, the meta-GGA r²SCAN and the GGA PBEsol, each self-consistent. A binding energy is the total energy with one core electron taken from one atom, less the ground state's, with the atoms held. The valence electrons relax about the hole. The hole is spherical and has no spin, and the other core electrons are frozen, so there are no multiplets, spin–orbit splittings, satellites or widths. The structures were relaxed beforehand in our DFT code's HSE06. The runs have the one k-point (¼, ¼, ¼). The electron leaves the cell, and the hole's periodic images are removed by this study's own solution of Komsa and Pasquarello's model, with the layers' calculated optical permittivities. That leaves a lone hole at its nearest interface, with the thick layer on each side going on for ever, and with any layer of under 8.5 Å between them as it is. No layer has free carriers. The defect has the lowest form that a search found near its site, from starts that were built by rule or proposed by learned potentials. It's named as it was built, and its bonds show what it became. Only a few of the added and near atoms have a hole. Most near ones were picked for a bond to an added atom or for the largest change of their potential in our DFT code, so they aren't typical. Each charge has the spin that a search for lower electronic states found in our DFT code, and keeps it with the hole. Of the charges that stayed at the defect, those given are up to three that HSE06 has lowest as the Fermi level crosses the gap of Si, with the one at its top, and the neutral one of a bare O vacancy. None under −4 was tried, and those over +4 only for some impurities and added protons. The defect's own images are removed by that model too, with static permittivities, and its cell is lined up with the clean stack at the far atoms. Each binding energy is calculated as a difference from the same line in a gas, and put on an absolute scale by the measured O 1s at 539.9 eV in H₂O (as given in Huang, J. Chem. Theory Comput., 20, 7990, 2024). A shift uses no measured value. The valence edge of Si is its bulk's, at the layer's middle in the clean stack, in each functional's own bands, and a crystal's includes spin–orbit coupling. Its distance from this cell's last filled level is our DFT code's, with r²SCAN's for PBEsol. A measurement from the Fermi level is higher by that level's height over the edge. Against measurements, this study's HSE06 values (r²SCAN's at metals) were off on average by 0.32 eV (28.4%) in 55 shifts of atoms at interfaces or defects (with the right sign in 50 of the 51 of 0.3 eV or more), 0.33 eV (12.1%) in 16 shifts between layers (with the right sign in 16 of the 16 of 0.3 eV or more) and 0.42 eV (42% of a typical shift of 1 eV) in 38 lines counted from another element's or from a metal's Fermi level. Our marks are 25% with nine right signs in ten for each of the first two groups, and 0.5 eV for the third. By those, the first misses. Without GeO₂'s values, whose miss led us to change Ge's PAW file, the first group was 0.29 eV (26.6%) off, and the first misses. 49 more measured values have no calculated one. A measured peak's assignment to a bonding is itself often inferred, and some were measured on another shell, as Ga's and Ge's 3d. Of the shifts in the first two groups, O's 12 were 0.50 eV (32.1%) off. As a test of the frozen core, HSE06's shifts between gas molecules were set against all-electron ΔSCF in PySCF: O 1s was, on average over 15 shifts, 0.02 eV (1%) off. Each value is one atom's, in one small model, and atoms of one bonding differ by a few tenths of an eV in a glass. The core is frozen but for the hole."}, {"for": ["25%: a dangling bond on Si, backed by two Si and one Ge (a centre of the Pb family) (built at H106), 0.9 Å into the Si₀.₇₅Ge₀.₂₅ from interface 1: O174, 3.1 Å from the defect's centre, with bonds to two Si"], "about": "XPS binding energies by ΔSCF in VASP 6.6.1, with plane waves to 420 eV and PAW potentials, in the screened hybrid HSE06, the meta-GGA r²SCAN and the GGA PBEsol, each self-consistent. A binding energy is the total energy with one core electron taken from one atom, less the ground state's, with the atoms held. The valence electrons relax about the hole. The hole is spherical and has no spin, and the other core electrons are frozen, so there are no multiplets, spin–orbit splittings, satellites or widths. The structures were relaxed beforehand in our DFT code's HSE06. The runs have the one k-point (¼, ¼, ¼). The electron leaves the cell, and the hole's periodic images are removed by this study's own solution of Komsa and Pasquarello's model, with the layers' calculated optical permittivities. That leaves a lone hole at its nearest interface, with the thick layer on each side going on for ever, and with any layer of under 8.5 Å between them as it is. No layer has free carriers. The defect has the lowest form that a search found near its site, from starts that were built by rule or proposed by learned potentials. It's named as it was built, and its bonds show what it became. Only a few of the added and near atoms have a hole. Most near ones were picked for a bond to an added atom or for the largest change of their potential in our DFT code, so they aren't typical. Each charge has the spin that a search for lower electronic states found in our DFT code, and keeps it with the hole. Of the charges that stayed at the defect, those given are up to three that HSE06 has lowest as the Fermi level crosses the gap of Si₀.₇₅Ge₀.₂₅, with the one at its top, and the neutral one of a bare O vacancy. None under −4 was tried, and those over +4 only for some impurities and added protons. The defect's own images are removed by that model too, with static permittivities, and its cell is lined up with the clean stack at the far atoms. Each binding energy is calculated as a difference from the same line in a gas, and put on an absolute scale by the measured O 1s at 539.9 eV in H₂O (as given in Huang, J. Chem. Theory Comput., 20, 7990, 2024). A shift uses no measured value. The valence edge of Si₀.₇₅Ge₀.₂₅ is its bulk's, at the layer's middle in the clean stack, in each functional's own bands, and a crystal's includes spin–orbit coupling. Its distance from this cell's last filled level is our DFT code's, with r²SCAN's for PBEsol. A measurement from the Fermi level is higher by that level's height over the edge. Against measurements, this study's HSE06 values (r²SCAN's at metals) were off on average by 0.32 eV (28.4%) in 55 shifts of atoms at interfaces or defects (with the right sign in 50 of the 51 of 0.3 eV or more), 0.33 eV (12.1%) in 16 shifts between layers (with the right sign in 16 of the 16 of 0.3 eV or more) and 0.42 eV (42% of a typical shift of 1 eV) in 38 lines counted from another element's or from a metal's Fermi level. Our marks are 25% with nine right signs in ten for each of the first two groups, and 0.5 eV for the third. By those, the first misses. Without GeO₂'s values, whose miss led us to change Ge's PAW file, the first group was 0.29 eV (26.6%) off, and the first misses. 49 more measured values have no calculated one. A measured peak's assignment to a bonding is itself often inferred, and some were measured on another shell, as Ga's and Ge's 3d. Of the shifts in the first two groups, O's 12 were 0.50 eV (32.1%) off. As a test of the frozen core, HSE06's shifts between gas molecules were set against all-electron ΔSCF in PySCF: O 1s was, on average over 15 shifts, 0.02 eV (1%) off. Each value is one atom's, in one small model, and atoms of one bonding differ by a few tenths of an eV in a glass. The core is frozen but for the hole."}, {"for": ["50%: a dangling bond on Si, backed by two Si and one Ge (a centre of the Pb family) (built at H106), 0.9 Å into the Si₀.₅Ge₀.₅ from interface 1: O174, 3.1 Å from the defect's centre, with bonds to two Si"], "about": "XPS binding energies by ΔSCF in VASP 6.6.1, with plane waves to 420 eV and PAW potentials, in the screened hybrid HSE06, the meta-GGA r²SCAN and the GGA PBEsol, each self-consistent. A binding energy is the total energy with one core electron taken from one atom, less the ground state's, with the atoms held. The valence electrons relax about the hole. The hole is spherical and has no spin, and the other core electrons are frozen, so there are no multiplets, spin–orbit splittings, satellites or widths. The structures were relaxed beforehand in our DFT code's HSE06. The runs have the one k-point (¼, ¼, ¼). The electron leaves the cell, and the hole's periodic images are removed by this study's own solution of Komsa and Pasquarello's model, with the layers' calculated optical permittivities. That leaves a lone hole at its nearest interface, with the thick layer on each side going on for ever, and with any layer of under 8.5 Å between them as it is. No layer has free carriers. The defect has the lowest form that a search found near its site, from starts that were built by rule or proposed by learned potentials. It's named as it was built, and its bonds show what it became. Only a few of the added and near atoms have a hole. Most near ones were picked for a bond to an added atom or for the largest change of their potential in our DFT code, so they aren't typical. Each charge has the spin that a search for lower electronic states found in our DFT code, and keeps it with the hole. Of the charges that stayed at the defect, those given are up to three that HSE06 has lowest as the Fermi level crosses the gap of Si₀.₅Ge₀.₅, with the one at its top, and the neutral one of a bare O vacancy. None under −4 was tried, and those over +4 only for some impurities and added protons. The defect's own images are removed by that model too, with static permittivities, and its cell is lined up with the clean stack at the far atoms. Each binding energy is calculated as a difference from the same line in a gas, and put on an absolute scale by the measured O 1s at 539.9 eV in H₂O (as given in Huang, J. Chem. Theory Comput., 20, 7990, 2024). A shift uses no measured value. The valence edge of Si₀.₅Ge₀.₅ is its bulk's, at the layer's middle in the clean stack, in each functional's own bands, and a crystal's includes spin–orbit coupling. Its distance from this cell's last filled level is our DFT code's, with r²SCAN's for PBEsol. A measurement from the Fermi level is higher by that level's height over the edge. Against measurements, this study's HSE06 values (r²SCAN's at metals) were off on average by 0.32 eV (28.4%) in 55 shifts of atoms at interfaces or defects (with the right sign in 50 of the 51 of 0.3 eV or more), 0.33 eV (12.1%) in 16 shifts between layers (with the right sign in 16 of the 16 of 0.3 eV or more) and 0.42 eV (42% of a typical shift of 1 eV) in 38 lines counted from another element's or from a metal's Fermi level. Our marks are 25% with nine right signs in ten for each of the first two groups, and 0.5 eV for the third. By those, the first misses. Without GeO₂'s values, whose miss led us to change Ge's PAW file, the first group was 0.29 eV (26.6%) off, and the first misses. 49 more measured values have no calculated one. A measured peak's assignment to a bonding is itself often inferred, and some were measured on another shell, as Ga's and Ge's 3d. Of the shifts in the first two groups, O's 12 were 0.50 eV (32.1%) off. As a test of the frozen core, HSE06's shifts between gas molecules were set against all-electron ΔSCF in PySCF: O 1s was, on average over 15 shifts, 0.02 eV (1%) off. Each value is one atom's, in one small model, and atoms of one bonding differ by a few tenths of an eV in a glass. The core is frozen but for the hole."}], "members": [{"member": "0%: a dangling bond on Si, backed by three Si (a centre of the Pb family) (built at H106), 0.9 Å into the Si from interface 1: O174, 3.1 Å from the defect's centre, with bonds to two Si", "HSE06": -0.01, "r²SCAN": -0.03}, {"member": "25%: a dangling bond on Si, backed by two Si and one Ge (a centre of the Pb family) (built at H106), 0.9 Å into the Si₀.₇₅Ge₀.₂₅ from interface 1: O174, 3.1 Å from the defect's centre, with bonds to two Si", "HSE06": -0.02, "r²SCAN": -0.04}, {"member": "50%: a dangling bond on Si, backed by two Si and one Ge (a centre of the Pb family) (built at H106), 0.9 Å into the Si₀.₅Ge₀.₅ from interface 1: O174, 3.1 Å from the defect's centre, with bonds to two Si", "HSE06": -0.03, "r²SCAN": -0.07}], "agreement": {"margin": 0.1, "r²SCAN against HSE06": {"on_each_member's_sign": {"agree": 0, "disagree": 0, "too_close_to_tell": 3}, "on_each_pair's_order": {"agree": 0, "disagree": 0, "too_close_to_tell": 3}, "mean_difference": -0.0267, "mean_absolute_difference_as_percent_of_the_mean_size": null, "mean_absolute_difference_in_changes_between_members_as_percent_of_their_mean_size": null}}}]}